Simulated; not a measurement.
{"step": "Cu(P(CH3)3)(Cp)* → Cu(P(CH3)3)* + (Cp)*", "covered_by": "CH3*, 12 in the cell, or 6.6 a nm²", "abbreviations": {"Cp": "cyclopentadienyl, C5H5"}, "face": "θ-CuAl₂(001)", "about": "Part of a network of reactions for the thermal atomic layer deposition of CuAl2 on itself. The slab was cut from the crystal at rev-vdW-DF2's lattice (a = 6.044, c = 4.870 Å), and is 7.1 Å thick, with its lowest 55% of atoms held and Al outermost. In rev-vdW-DF2 it had the lowest surface energy of 29 endings of 9 low-index faces that aren't polar, each in its smallest cell, at chemical potentials midway between those of the film's equilibria with its two neighbouring solids. In rev-vdW-DF2's tests of this slab with Cl, CO and an adatom, a finer k-mesh than the energies' moved an energy of adsorption by up to 0.07 eV (5.8%), a wider cell (where the site was the same) by 0.02 eV (1.8%), and more held layers by 0.10 eV (8.0%), where the percentages are of those energies' mean size. The film is taken to be this form of the crystal, though it may grow in another, or be amorphous.", "method": "Plane-wave PAW DFT in our DFT code. rev-vdW-DF2 made the structures and vibrations, from starts that learned potentials proposed, and r²SCAN+rVV10, optB88-vdW and RPBE are single points on those structures. optB88-vdW is close kin to rev-vdW-DF2, so their agreement shows little. RPBE has no dispersion, so it binds large fragments too weakly, to the slab and to each other. A star marks what is adsorbed. Energies are electronic, with no zero-point energy unless they say so. PET-MAD ran with D3 dispersion. The slab is Al80Cu30, with its lowest 60 atoms held, in a cell of 1.83 nm² by 27.5 Å, with a dipole correction. Its k-mesh is 2×2 shifted for structures and 3×3 for energies, which are extrapolated from a Gaussian smearing of 0.2 eV. Each energy had a search for lower electronic states. rev-vdW-DF2's also tested for a magnet, and the other methods have spin only where it found one. In a bond or a structure the slab's atoms are marked (s) and the layer's (l), and z is from the slab's highest atom under the layer alone. Atoms count as bonded within 1.22 times the sum of their covalent radii plus 0.1 Å, and hollows of different stacking aren't told apart. Wavenumbers are with the slab held still, so by the reduced mass the stretch of a bond to one of its atoms is too low, by up to about half where that atom is much the lighter. The layer is held still too, so the stretch of a heavy atom's bond to one of its light atoms can be several times too low. The layer's copies are spectators, and whatever the equation names is added to them. Every structure has that same count, which stay whole on the slab but are arranged anew, and its energy is taken against the layer alone, as its own search arranged it, which needn't be the lowest way. What is added can squeeze the spectators into the rest of a small cell, which can cost more than on a wide face at this coverage. Only a metal atom that is added, bare or in a complex, may bond to spectators, and not if one of its ligands is their like. Any other bond to one counts as another species, and so as another step. Whether such a layer would form, or last at a process's temperature, isn't tested here. Each reactant and product is at its lowest found, in a cell of its own with the whole layer. But Cu(P(CH3)3)(Cp)* was sought by landing the free molecule, so a lower form may lie behind a barrier. A path may pass through such a form, and the values still count from the given one.", "the_layer_alone_in_rev-vdW-DF2": {"copies_by_their_bonds": {"C to 1 Al": 12}, "it_rebuilds_the_face": "It moves atoms of the slab by up to about 1.0 Å."}, "search": "The learned potential PET-MAD began 32 scans, tried tops in 64 further arrangements of the spectators, and refined the lowest. DFT tried 3 of its lowest paths, and a lower one may exist. Moves between sites, of the spectators too, are taken to be faster than the step.", "known_errors": ["Against 15 barriers of small molecules on Ru, Rh, Ir and NiAl, derived from measurements (three are those of functionals that match molecular beams, one of them RPBE), the mean absolute error was 0.41 eV (46% of the mean size) in rev-vdW-DF2, 0.50 (55%) in r²SCAN+rVV10, 0.35 (39%) in optB88-vdW and 0.16 (18%) in RPBE. On average rev-vdW-DF2 put the 7 from the gas 0.56 eV (77%) too low, the 5 splittings on the surface 0.29 eV (31%) too low and the 3 recombinations 0.28 eV (22%) too high. In rev-vdW-DF2, 29 differences between them of over 0.2 eV (0.87 on average) were 58% off, and 86% had the right sign. So rev-vdW-DF2 missed our pass mark (0.2 eV and 25%, with differences under 50% off and 85% right in sign). RPBE met it. Trends between faces are barely tested. No measured case had a halogen, a precursor or a large ligand, or was on Mo or a silicide.", "In all 26 whole reactions that were checked against tabulated enthalpies (of metal halides, carbonyls and RuO₄), all four methods put the way from the gaseous precursor to the film too far uphill, by a mean 1.6 to 1.9 eV a molecule (47% to 57% of the mean size). Their spread doesn't show this error, and how it's shared among the steps is unknown.", "That check is of clean faces. Among spectators only two values were checked, water's binding among O on Ru and CO's barrier to burning among O on Rh (with 0.44 of a layer, against the measured 0.5), and the mean absolute error was 0.18 eV (20% of the mean size) in rev-vdW-DF2, 0.33 (37%) in r²SCAN+rVV10, 0.18 (21%) in optB88-vdW and 0.27 (30%) in RPBE. These are too few for a pass.", "A lower arrangement may exist. A fragment that is no step's reactant has seldom had such a start.", "Of 161 random states and tops on covered faces, a search twice as long from another seed found one lower by over 0.1 eV for 29 (18%), by 1.12 eV at most, and only a higher one for 25. It found one for 1 of the 2 that had none.", "In 14 random cases with no spin in the narrower cells, VASP's r²SCAN+rVV10 gave the saddles' heights over their two ends within 0.008 eV of this program's on average (1.0% of their mean size), and 0.04 eV at worst."], "outcome": "The top is a saddle that was converged on DFT's forces, with a negative curvature along its mode. DFT relaxations from its two sides gave the structures before and after it. Those could stop at 0.05 eV/Å, so either may be a shelf and no true minimum.", "top_above_the_reactants_eV": {"covered": {"rev-vdW-DF2": 0.51, "r²SCAN+rVV10": 0.12, "optB88-vdW": 0.62, "RPBE": 2.36, "range": "2.24 eV, 248% of their mean size (0.50 eV without RPBE)"}, "clean": {"rev-vdW-DF2": 0.04, "r²SCAN+rVV10": 0.06, "optB88-vdW": 0.03, "RPBE": 0.01}}, "top_above_the_free_molecule_eV": {"covered": {"rev-vdW-DF2": -0.11, "r²SCAN+rVV10": -0.35, "optB88-vdW": -0.26, "RPBE": 2.66, "range": "3.01 eV, 356% of their mean size (0.24 eV without RPBE)", "signs": "differ, but only by RPBE's"}, "clean": {"rev-vdW-DF2": -1.73, "r²SCAN+rVV10": -1.72, "optB88-vdW": -1.91, "RPBE": -0.46}}, "rise_of_the_top_from_the_clean_face_eV": {"rev-vdW-DF2": 1.62, "r²SCAN+rVV10": 1.38, "optB88-vdW": 1.65, "RPBE": 3.12, "range": "1.74 eV, 90% of their mean size (0.27 eV without RPBE)", "signs": "agree"}, "entrance": "PET-MAD pressed the molecule through the layer onto the slab and lifted it off in several ways, and DFT relaxed only the highest point of the lowest one or two, with the height of its centre held and springs that keep its bonds from stretching far, which can raise it. A point whose layer then moved by over 0.8 Å is passed over, so the easiest way in may be lower. It lay 4.5 Å from the slab, and at -0.37 eV against the free molecule in rev-vdW-DF2. So no clear barrier over the gas was seen, but the potential may hide one further in. The layer moved by up to 0.4 Å in that relaxation, so a point further in may lie higher.", "rates": {"about": "By transition-state theory, at kT/h over the highest in free energy of the top and the two sides, with no tunnelling, diffusion or count of equivalent paths. Where two fragments meet, a constant is per site, and is to be multiplied by both coverages. The adsorbate's atoms vibrate harmonically on a rigid slab, with imaginary modes and those under 50 cm⁻¹ raised to that, which understates the entropy of what is loosely bound. They leave out the layer's own vibrations and the entropy of its arrangements. The products apart have no energy here, so no rise to them is counted.", "°C": [200, 300, 400], "forward": {"rev-vdW-DF2_zero_point_change_to_the_top_eV": -0.03, "rev-vdW-DF2_prefactor_over_the_top_at_300_°C_per_s": "2.4e+10", "log10_rate_constant_per_s": {"rev-vdW-DF2": [5.3, 6.2, 6.8], "r²SCAN+rVV10": [9.4, 9.6, 9.7], "optB88-vdW": [4.1, 5.2, 5.9], "RPBE": [-14.4, -10.1, -7.1], "range": [23.8, 19.7, 16.8], "range_without_RPBE": [5.3, 4.4, 3.8]}}, "from_the_gas": {"about": "Of an ideal gas that is trapped at every collision, and then either leaves or takes this step, on 15 sites a nm². It assumes a free way to where the path begins, which may be a ready hole in the layer, so the real chance may be orders of magnitude lower.", "collisions_per_site_and_s_at_10_Pa": [5600.0, 5100.0, 4700.0], "log10_chance_per_collision_if_the_way_in_is_free": {"rev-vdW-DF2": [-6.1, -6.2, -6.3], "r²SCAN+rVV10": [-3.6, -4.2, -4.5], "optB88-vdW": [-4.6, -4.9, -5.2], "RPBE": [-35.6, -30.6, -27.0], "range": [32.0, 26.4, 22.5], "range_without_RPBE": [2.5, 2.0, 1.8]}}}, "in_rev-vdW-DF2": {"apart": {"Cu(P(CH3)3)(Cp)*": "it lies clear of the slab"}, "along_the_path": {"before": {"eV_against_the_top_on_the_structures_mesh": -0.05, "parting_Cu1–C19_Å": 2.21, "bonded": "Cu to 3 Al; C to 1 Al (×2); C to 2 Al"}, "top": {"eV_against_the_top_on_the_structures_mesh": 0.0, "parting_Cu1–C19_Å": 2.63, "bonded": "Cu to 3 Al; C to 1 Al (×2); C to 2 Al"}, "after": {"eV_against_the_top_on_the_structures_mesh": -0.25, "parting_Cu1–C19_Å": 4.21, "bonded": "Cu to 3 Al; C to 1 Al (×3)"}}, "at_the_top": {"bonds_to_the_slab_Å": {"Cu1–Al(s)": [2.47, 2.49, 2.49], "C15–Al(s)": [2.08], "C17–Al(s)": [2.07, 2.51], "C19–Al(s)": [2.1]}, "own_bonds_Å": {"Cu1–P6": 2.26, "C2–P6": 1.83, "P6–C7": 1.83, "P6–C11": 1.83, "C15–C17": 1.55, "C17–C19": 1.57, "C19–C21": 1.48, "C15–C23": 1.47, "C21–C23": 1.35}, "bader_charge_e": -2.22, "bader_charges_e": {"Cu1": -0.65, "C2": -0.53, "P6": 1.54, "C7": -0.53, "C11": -0.55, "C15": -0.54, "C17": -0.73, "C19": -0.54, "C21": -0.05, "C23": -0.04}, "work_function_eV": {"the_layer_alone": 4.49, "with_it": 3.72}, "wavenumbers_cm-1": "18 52 58 84 95 108 120 145 149 167 169 181 188 201 216 230 249 263 306 328 329 483 573 648 681 706 716 719 770 778 825 830 831 872 889 926 935 938 941 986 988 999 1024 1085 1117 1206 1235 1271 1273 1294 1320 1394 1399 1407 1412 1414 1424 1528 2766 2942 2946 2948 3008 3023 3026 3028 3034 3042 3046 3051 3089 3126", "to_the_nearest_spectators_Å": ["H20–H(l) 1.97", "H13–H(l) 2.04", "H14–H(l) 2.13"], "structure_Å": "Cu1 0.00 0.00 1.38; C2 1.16 -1.29 4.44; H3 1.79 -0.40 4.58; H4 0.85 -1.68 5.42; H5 1.74 -2.05 3.91; P6 -0.32 -0.88 3.43; C7 -1.36 0.13 4.56; H8 -0.89 1.10 4.74; H9 -2.34 0.30 4.09; H10 -1.51 -0.39 5.52; C11 -1.20 -2.49 3.40; H12 -1.25 -2.93 4.41; H13 -0.66 -3.17 2.73; H14 -2.21 -2.35 3.01; C15 2.97 3.34 1.50; H16 3.62 4.22 1.61; C17 1.51 3.70 1.15; H18 1.21 4.59 1.76; C19 0.70 2.50 1.77; H20 -0.33 2.78 2.06; C21 1.57 2.08 2.88; H22 1.22 1.47 3.72; C23 2.83 2.54 2.74; H24 3.65 2.35 3.44; Al(s) 0.55 1.83 -0.22; Al(s) -1.51 -0.17 -0.60; Al(s) 1.05 -1.04 -0.59; Al(s) 3.65 2.66 -0.35; Al(s) 1.41 4.67 -0.67; H(l) -2.00 3.81 2.07; H(l) 0.23 -4.98 2.42; H(l) -3.40 -0.87 2.04"}}, "notes": ["Cu(P(CH3)3)(Cp)* is bound differently on the clean face (Cu to 3 Al; C to 1 Al), so the two faces' values are of unlike states.", "In RPBE the reactant lies above the free molecule at this structure, so barriers and rates from that state mean little there."], "doubts": ["Some of these results are doubtful; see the notes after them."], "notes_on_the_results": {"doubts": ["Cu(P(CH3)3)(Cp)*, with the layer, moves an atom of the slab by about 0.94 Å, so it doesn't simply lie on the face as that was cut.", "On a rigid slab the saddle has no imaginary mode, so its lowest one is left out of the rates.", "The top, with the layer, moves an atom of the slab by about 0.92 Å, so it doesn't simply lie on the face as that was cut."]}, "run_times": ["a search for a fragment's layers with the learned potential PET-MAD (210 atoms): 7,570 s on 16 vCPUs (AMD EPYC).", "anneals by molecular dynamics, and relaxations with a learned potential, and not DFT (158 atoms): 122 s on one shared H100.", "relaxations with a learned potential, and not DFT (158 atoms): 2 s on one shared H100.", "rev-vdW-DF2 relaxation of a slab in our DFT code, 5 runs (158 atoms): 100 to 528 s each on 16 vCPUs (AMD EPYC, Intel Xeon).", "rev-vdW-DF2 single point on a slab in our DFT code, with a search for lower electronic states, 4 runs (158 to 182 atoms): 170 to 426 s each on 16 vCPUs (AMD EPYC, Intel Xeon).", "a search for a fragment's poses with the learned potential PET-MAD (134 atoms): 1,659 s on 16 vCPUs (Intel Xeon).", "a search for a step's saddles with the learned potential PET-MAD, 2 runs (134 to 182 atoms): 1,761 to 2,289 s each on 16 vCPUs (AMD EPYC).", "a search for a fragment's poses among spectators with the learned potential PET-MAD (182 atoms): 5,934 s on 16 vCPUs (Intel Xeon).", "rev-vdW-DF2 search for a saddle and its ends in our DFT code, with the learned potential PET-MAD choosing the steps (182 atoms): 3,790 s on 16 vCPUs (Intel Xeon).", "r²SCAN+rVV10 single point on a slab in our DFT code, with a search for lower electronic states, 2 runs (158 to 182 atoms): 196 to 368 s each on 16 vCPUs (AMD EPYC, Intel Xeon).", "optB88-vdW single point on a slab in our DFT code, with a search for lower electronic states, 2 runs (158 to 182 atoms): 72 to 95 s each on 16 vCPUs (AMD EPYC).", "RPBE single point on a slab in our DFT code, with a search for lower electronic states, 2 runs (158 to 182 atoms): 92 to 103 s each on 16 vCPUs (AMD EPYC, Intel Xeon).", "rev-vdW-DF2 force constants of an adsorbate by finite differences in our DFT code, 4 runs (182 atoms): 931 to 3,035 s each on 16 vCPUs (AMD EPYC, Intel Xeon)."]}